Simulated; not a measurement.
{"formula": "FrAuSiS3", "space_group": "C2/m", "property": "relaxed structure and formation energy", "method": {"name": "r²SCAN+rVV10", "program": "dft", "known_error": "On compounds with a large volume per atom in our tests, it missed measured formation enthalpies by 0.06 eV per atom and volumes by 1.7% on average."}, "notes": ["The values with spin–orbit coupling rest on a further run, with no atom moved. All the others leave it out.", "The hull is built from a list of measured and predicted phases of these elements, in the same method. Most of those were relaxed by a learned potential and then loosely by DFT, which in a few left the potential's cell as it was.", "A label such as S1 counts that element's sites, in the structure's order.", "Our list of phases has no other structure of this formula, so none was compared.", "Nearly all the compounds of Fr from which the hull is built are copies of like elements' compounds, so a missing competing phase is likelier than usual.", "Francium has no stable isotope, so this crystal is radioactive.", "The gap in r²SCAN+rVV10 is typically 20 to 30% too narrow, by our tests."], "values": {"formation_energy_eV_per_atom": -0.907, "energy_above_hull_meV_per_atom": 0, "band_gap_eV": 2.29, "gap_is_direct": false, "least_direct_gap_eV": 2.61, "density_g_per_cm3": 5.27, "volume_Å3_per_atom": 28.59, "magnetic_order": "none", "formation_energy_with_spin_orbit_eV_per_atom": -0.901, "band_gap_with_spin_orbit_eV": 2.22, "least_direct_gap_with_spin_orbit_eV": 2.5, "dimensions_of_bonding": 3, "is_polar": false, "nearest_neighbours_Å": {"Si–S": 2.1, "Au–S": 2.3, "Fr–S": 3.68}, "neighbours": {"Fr": "9 S at 3.68 to 4.14 Å and 2 Au at 3.88 Å", "Au": "2 S at 2.30 Å (176° apart)", "Si": "4 S (2 at 2.10, 1 at 2.17 and 1 at 2.18 Å) [SiS₄ tetrahedron, angles 98 to 119°]", "S1": "2 Si at 2.17 and 2.18 Å (82° apart) and 3 Fr (2 at 3.69 and 1 at 4.14 Å)", "S2": "1 Si at 2.10 Å, 1 Au at 2.30 Å (Si–S–Au 98°) and 3 Fr (1 at 3.68, 1 at 3.84 and 1 at 3.87 Å)"}, "shortest_distances_of_other_pairs_Å": {"Si–Si": 2.86, "Au–Si": 3.32, "Au–Au": 3.46}, "lowest_mixture_of_other_formulas": [{"formula": "Fr2SiS3", "space_group": "C2/m", "share_of_atoms": 0.5, "formation_energy_eV_per_atom": -1.306, "structure_is_by_analogy": true}, {"formula": "SiS2", "space_group": "P2_1/c", "share_of_atoms": 0.25, "formation_energy_eV_per_atom": -0.753, "structure_is_from": "the Materials Project"}, {"formula": "AuS", "space_group": "C2/m", "share_of_atoms": 0.167, "formation_energy_eV_per_atom": -0.089, "structure_is_from": "our own calculations"}, {"formula": "Au", "share_of_atoms": 0.083}], "energy_above_that_mixture_meV_per_atom": -51}, "structure": {"cell": {"a": 13.048, "b": 7.252, "c": 7.955, "beta": 114.25}, "sites": [["Fr", "4i", 0.1639, 0, 0.7633], ["Au", "4g", 0, 0.2617, 0], ["Si", "4i", 0.439, 0, 0.6139], ["S", "4i", 0.3816, 0, 0.3156], ["S", "8j", 0.113, 0.2505, 0.3109]], "relaxed_in": "r²SCAN+rVV10", "before_relaxation": {"source": "a guess, made by putting other elements into another crystal's structure, with its cell estimated from like compounds, by learned potentials and a fit to DFT's volumes", "space_group": "C2/m", "cell": {"a": 13.246, "b": 7.335, "c": 8.078, "beta": 110.04}, "sites": [["Fr", "4i", 0.1596, 0, 0.7436], ["Au", "4g", 0, 0.2635, 0], ["Si", "4i", 0.4417, 0, 0.6215], ["S", "4i", 0.3853, 0, 0.3327], ["S", "8j", 0.109, 0.2522, 0.2953]]}}, "notes_on_the_results": {"notes": ["DFT reaches this structure both by itself and after a learned potential has taken the relaxation's first steps. No distortion of lower symmetry was looked for, except any that an order of spins or orbitals brings, so the crystal may be unstable against one.", "Through its 4 S, Si shares an edge with 1 Si. That count leaves out Fr and Au.", "The formation energy is relative to bcc Fr (a calculated form, as the solid has never been made), fcc Au, diamond Si and orthorhombic S₈.", "The SiS₂ in the mixture lies 7 meV per atom below a measured form, which is in space group Ibam (COD 1010272).", "The relaxed crystal is itself among the listed phases, one built by analogy with a form of CsAuSiS₃.", "No moments survive from a start with parallel spins.", "The band gap is indirect, from Γ to the zone-boundary point k = (0, 0, 0.5). The least direct gap lies at a point near k = (0.12, 0, −0.39). Here k is in the reciprocal axes of the conventional cell."]}, "run_times": {"relaxation_and_ground_state": ["The learned potential PET-MAD, first guess at the structure, which DFT may not use (12 atoms): 20 s on 4 vCPUs (AMD EPYC).", "r²SCAN+rVV10 single point, 3 runs (12 atoms, 3×3×3 k-mesh): from 31 s to 53 s (spin-polarised) on 4 vCPUs (Intel Xeon), summing to 2.2 min.", "r²SCAN+rVV10 single point (12 atoms, 120 k-points): 18 s on 16 vCPUs (Intel Xeon).", "r²SCAN+rVV10 relaxation, 3 runs (12 atoms, 3×3×3 k-mesh): from 17 s (2 steps) to 67 s (8 steps) on 16 vCPUs (Intel Xeon), summing to 2.2 min.", "r²SCAN+rVV10 single point with band energies (12 atoms, 30 k-points, bands at 76 k-points): 9 s on 16 vCPUs (AMD EPYC).", "r²SCAN+rVV10 single point with band energies, 2 runs (12 atoms, 30 k-points): 45 s (bands at 23 k-points) and 47 s (bands at 22 k-points) on 4 vCPUs (Intel Xeon).", "r²SCAN+rVV10+SOC single point with band energies (12 atoms, 3×3×3 k-mesh, bands at 12 k-points): 46 s on 16 vCPUs (Intel Xeon).", "Together these used 71 vCPU-minutes."]}}